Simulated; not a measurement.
{"step": "Cu(hfac)(vtms)* → Cu(vtms)* + hfac*", "covered_by": "CH3*, 10 in the cell, or 5.5 a nm²", "abbreviations": {"vtms": "vinyltrimethylsilane, SiC5H12", "hfac": "hexafluoroacetylacetonate, C5HO2F6"}, "face": "θ-CuAl₂(001)", "about": "Part of a network of reactions for the thermal atomic layer deposition of CuAl2 on itself. The slab was cut from the crystal at rev-vdW-DF2's lattice (a = 6.044, c = 4.870 Å), and is 7.1 Å thick, with its lowest 55% of atoms held and Al outermost. In rev-vdW-DF2 it had the lowest surface energy of 29 endings of 9 low-index faces that aren't polar, each in its smallest cell, at chemical potentials midway between those of the film's equilibria with its two neighbouring solids. In rev-vdW-DF2's tests of this slab with Cl, CO and an adatom, a finer k-mesh than the energies' moved an energy of adsorption by up to 0.07 eV (5.8%), a wider cell (where the site was the same) by 0.02 eV (1.8%), and more held layers by 0.10 eV (8.0%), where the percentages are of those energies' mean size. The film is taken to be this form of the crystal, though it may grow in another, or be amorphous.", "method": "Plane-wave PAW DFT in our DFT code. rev-vdW-DF2 made the structures and vibrations, from starts that learned potentials proposed, and r²SCAN+rVV10, optB88-vdW and RPBE are single points on those structures. optB88-vdW is close kin to rev-vdW-DF2, so their agreement shows little. RPBE has no dispersion, so it binds large fragments too weakly, to the slab and to each other. A star marks what is adsorbed. Energies are electronic, with no zero-point energy unless they say so. PET-MAD ran with D3 dispersion. The slab is Al80Cu30, with its lowest 60 atoms held, in a cell of 1.83 nm² by 27.5 Å, with a dipole correction. Its k-mesh is 2×2 shifted for structures and 3×3 for energies, which are extrapolated from a Gaussian smearing of 0.2 eV. Each energy had a search for lower electronic states. rev-vdW-DF2's also tested for a magnet, and the other methods have spin only where it found one. In a bond or a structure the slab's atoms are marked (s) and the layer's (l), and z is from the slab's highest atom under the layer alone. Atoms count as bonded within 1.22 times the sum of their covalent radii plus 0.1 Å, and hollows of different stacking aren't told apart. Wavenumbers are with the slab held still, so by the reduced mass the stretch of a bond to one of its atoms is too low, by up to about half where that atom is much the lighter. The layer is held still too, so the stretch of a heavy atom's bond to one of its light atoms can be several times too low. The layer's copies are spectators, and whatever the equation names is added to them. Every structure has that same count, which stay whole on the slab but are arranged anew, and its energy is taken against the layer alone, as its own search arranged it, which needn't be the lowest way. What is added can squeeze the spectators into the rest of a small cell, which can cost more than on a wide face at this coverage. Only a metal atom that is added, bare or in a complex, may bond to spectators, and not if one of its ligands is their like. Any other bond to one counts as another species, and so as another step. Whether such a layer would form, or last at a process's temperature, isn't tested here. Each reactant and product is at its lowest found, in a cell of its own with the whole layer. But Cu(hfac)(vtms)* was sought by landing the free molecule, so a lower form may lie behind a barrier. A path may pass through such a form, and the values still count from the given one.", "the_layer_alone_in_rev-vdW-DF2": {"copies_by_their_bonds": {"C to 1 Al": 10}, "it_rebuilds_the_face": "It moves atoms of the slab by up to about 0.9 Å."}, "search": "The learned potential PET-MAD began 32 scans, tried tops in 64 further arrangements of the spectators, and refined the lowest. DFT tried 2 of its lowest paths, and a lower one may exist. Moves between sites, of the spectators too, are taken to be faster than the step.", "known_errors": ["Against 15 barriers of small molecules on Ru, Rh, Ir and NiAl, derived from measurements (three are those of functionals that match molecular beams, one of them RPBE), the mean absolute error was 0.41 eV (46% of the mean size) in rev-vdW-DF2, 0.50 (55%) in r²SCAN+rVV10, 0.35 (39%) in optB88-vdW and 0.16 (18%) in RPBE. On average rev-vdW-DF2 put the 7 from the gas 0.56 eV (77%) too low, the 5 splittings on the surface 0.29 eV (31%) too low and the 3 recombinations 0.28 eV (22%) too high. In rev-vdW-DF2, 29 differences between them of over 0.2 eV (0.87 on average) were 58% off, and 86% had the right sign. So rev-vdW-DF2 missed our pass mark (0.2 eV and 25%, with differences under 50% off and 85% right in sign). RPBE met it. Trends between faces are barely tested. No measured case had a halogen, a precursor or a large ligand, or was on Mo or a silicide.", "In all 26 whole reactions that were checked against tabulated enthalpies (of metal halides, carbonyls and RuO₄), all four methods put the way from the gaseous precursor to the film too far uphill, by a mean 1.6 to 1.9 eV a molecule (47% to 57% of the mean size). Their spread doesn't show this error, and how it's shared among the steps is unknown.", "That check is of clean faces. Among spectators only two values were checked, water's binding among O on Ru and CO's barrier to burning among O on Rh (with 0.44 of a layer, against the measured 0.5), and the mean absolute error was 0.18 eV (20% of the mean size) in rev-vdW-DF2, 0.33 (37%) in r²SCAN+rVV10, 0.18 (21%) in optB88-vdW and 0.27 (30%) in RPBE. These are too few for a pass.", "A lower arrangement may exist. A fragment that is no step's reactant has seldom had such a start.", "Of 161 random states and tops on covered faces, a search twice as long from another seed found one lower by over 0.1 eV for 29 (18%), by 1.12 eV at most, and only a higher one for 25. It found one for 1 of the 2 that had none.", "In 14 random cases with no spin in the narrower cells, VASP's r²SCAN+rVV10 gave the saddles' heights over their two ends within 0.008 eV of this program's on average (1.0% of their mean size), and 0.04 eV at worst."], "outcome": "The top is a saddle that was converged on DFT's forces, with a negative curvature along its mode. DFT relaxations from its two sides gave the structures before and after it. Those could stop at 0.05 eV/Å, so either may be a shelf and no true minimum.", "top_above_the_reactants_eV": {"covered": {"rev-vdW-DF2": 0.2, "r²SCAN+rVV10": 0.19, "optB88-vdW": 0.25, "RPBE": 0.03, "range": "0.22 eV, 131% of their mean size (0.06 eV without RPBE)"}, "clean": {"rev-vdW-DF2": 0.12, "r²SCAN+rVV10": 0.23, "optB88-vdW": 0.09, "RPBE": 0.09}}, "top_above_the_free_molecule_eV": {"covered": {"rev-vdW-DF2": -1.96, "r²SCAN+rVV10": -2.35, "optB88-vdW": -2.33, "RPBE": 1.46, "range": "3.81 eV, 188% of their mean size (0.39 eV without RPBE)", "signs": "differ, but only by RPBE's"}, "clean": {"rev-vdW-DF2": -3.23, "r²SCAN+rVV10": -3.32, "optB88-vdW": -3.6, "RPBE": -1.15}}, "rise_of_the_top_from_the_clean_face_eV": {"rev-vdW-DF2": 1.27, "r²SCAN+rVV10": 0.96, "optB88-vdW": 1.27, "RPBE": 2.61, "range": "1.65 eV, 108% of their mean size (0.31 eV without RPBE)", "signs": "agree"}, "entrance": "PET-MAD pressed the molecule through the layer onto the slab and lifted it off in several ways, and DFT relaxed only the highest point of the lowest one or two, with the height of its centre held and springs that keep its bonds from stretching far, which can raise it. A point whose layer then moved by over 0.8 Å is passed over, so the easiest way in may be lower. It lay 4.8 Å from the slab, and at -0.20 eV against the free molecule in rev-vdW-DF2. So no clear barrier over the gas was seen, but the potential may hide one further in. The layer moved by up to 0.3 Å in that relaxation, so a point further in may lie higher.", "rates": {"about": "By transition-state theory, at kT/h over the highest in free energy of the top and the two sides, with no tunnelling, diffusion or count of equivalent paths. Where two fragments meet, a constant is per site, and is to be multiplied by both coverages. The adsorbate's atoms vibrate harmonically on a rigid slab, with imaginary modes and those under 50 cm⁻¹ raised to that, which understates the entropy of what is loosely bound. They leave out the layer's own vibrations and the entropy of its arrangements. The products apart have no energy here, so no rise to them is counted.", "°C": [200, 300, 400], "forward": {"rev-vdW-DF2_zero_point_change_to_the_top_eV": -0.03, "rev-vdW-DF2_prefactor_over_the_top_at_300_°C_per_s": "8.3e+12", "log10_rate_constant_per_s": {"rev-vdW-DF2": [11.0, 11.4, 11.6], "r²SCAN+rVV10": [11.2, 11.5, 11.8], "optB88-vdW": [10.5, 11.0, 11.3], "RPBE": [12.9, 12.9, 12.9], "range": [2.4, 1.9, 1.6], "range_without_RPBE": [0.7, 0.5, 0.5]}}, "from_the_gas": {"about": "Of an ideal gas that is trapped at every collision, and then either leaves or takes this step, on 15 sites a nm². It assumes a free way to where the path begins, which may be a ready hole in the layer, so the real chance may be orders of magnitude lower.", "collisions_per_site_and_s_at_10_Pa": [4200.0, 3800.0, 3500.0], "log10_chance_per_collision_if_the_way_in_is_free": {"rev-vdW-DF2": [0.0, 0.0, 0.0], "r²SCAN+rVV10": [0.0, 0.0, 0.0], "optB88-vdW": [0.0, 0.0, 0.0], "RPBE": [-23.3, -20.5, -18.5], "range": [23.3, 20.5, 18.5], "range_without_RPBE": [0.0, 0.0, 0.0]}}}, "in_rev-vdW-DF2": {"apart": {"Cu(hfac)(vtms)*": "Cu to 2 Al; O to 1 Al (×2); C to 1 Al"}, "along_the_path": {"before": {"eV_against_the_top_on_the_structures_mesh": -0.2, "parting_Cu1–O20_Å": 2.08, "bonded": "Cu to 2 Al; O to 1 Al (×2); C to 1 Al"}, "top": {"eV_against_the_top_on_the_structures_mesh": 0.0, "parting_Cu1–O20_Å": 3.08, "bonded": "Cu to 2 Al; O to 1 Al (×2); C to 1 Al"}, "after": {"eV_against_the_top_on_the_structures_mesh": -0.05, "parting_Cu1–O20_Å": 3.46, "bonded": "Cu to 3 Al; O to 1 Al (×2); C to 1 Al"}}, "at_the_top": {"bonds_to_the_slab_Å": {"Cu1–Al(s)": [2.39, 2.59], "O20–Al(s)": [1.78], "C21–Al(s)": [2.2], "O25–Al(s)": [1.82]}, "own_bonds_Å": {"Cu1–C2": 2.14, "Cu1–C5": 2.17, "C2–C5": 1.37, "C5–Si7": 1.9, "Si7–C8": 1.88, "Si7–C12": 1.88, "Si7–C16": 1.88, "O20–C21": 1.42, "C21–C22": 1.48, "C22–C24": 1.36, "C24–O25": 1.33, "C24–C26": 1.52, "C26–F27": 1.37, "C26–F28": 1.36, "C26–F29": 1.35, "C21–C30": 1.53, "C30–F31": 1.36, "C30–F32": 1.36, "C30–F33": 1.36}, "bader_charge_e": -2.67, "bader_charges_e": {"Cu1": -0.34, "C2": -0.13, "C5": -0.71, "Si7": 2.79, "C8": -0.72, "C12": -0.72, "C16": -0.7, "O20": -1.29, "C21": 0.07, "C22": -0.06, "C24": 0.58, "O25": -1.35, "C26": 1.71, "F27": -0.62, "F28": -0.65, "F29": -0.64, "C30": 1.68, "F31": -0.63, "F32": -0.64, "F33": -0.66}, "work_function_eV": {"the_layer_alone": 4.52, "with_it": 4.41}, "wavenumbers_cm-1": "25i 37 45 51 56 63 68 81 87 89 95 99 104 105 106 143 147 149 156 158 172 175 186 215 231 234 241 269 280 290 306 331 342 351 356 386 465 483 497 521 555 571 576 602 613 637 648 674 685 689 693 729 745 755 782 834 836 846 848 864 946 948 964 1021 1034 1036 1040 1074 1107 1146 1160 1229 1236 1238 1244 1249 1353 1362 1401 1405 1407 1411 1415 1422 1507 1573 2938 2940 2945 2995 3005 3008 3009 3013 3022 3029 3031 3091 3093", "to_the_nearest_spectators_Å": ["H4–H(l) 2.19", "F32–H(l) 2.21", "F28–H(l) 2.28"], "structure_Å": "Cu1 0.00 0.00 1.58; C2 0.83 -0.72 3.42; H3 0.76 -1.78 3.16; H4 1.83 -0.32 3.58; C5 -0.28 0.03 3.73; H6 -1.26 -0.48 3.67; Si7 -0.25 1.63 4.74; C8 -1.01 3.08 3.81; H9 -0.60 4.03 4.17; H10 -2.10 3.10 3.98; H11 -0.85 3.02 2.72; C12 1.52 1.98 5.27; H13 1.92 1.15 5.88; H14 1.54 2.89 5.90; H15 2.19 2.15 4.43; C16 -1.31 1.24 6.24; H17 -0.89 0.41 6.82; H18 -2.33 0.98 5.94; H19 -1.37 2.12 6.91; O20 -3.07 0.12 1.42; C21 -4.09 -0.80 1.79; C22 -3.55 -2.07 2.31; H23 -4.23 -2.64 2.95; C24 -2.29 -2.58 2.23; O25 -1.24 -2.16 1.52; C26 -1.91 -3.66 3.23; F27 -1.44 -3.10 4.38; F28 -0.91 -4.46 2.77; F29 -2.95 -4.46 3.57; C30 -4.91 -0.14 2.89; F31 -4.12 0.37 3.88; F32 -5.77 -0.99 3.50; F33 -5.65 0.91 2.44; Al(s) -1.02 -1.58 -0.19; Al(s) -0.08 1.13 -0.53; Al(s) -3.18 0.71 -0.26; Al(s) -5.25 -1.35 0.00; H(l) 3.62 -0.03 2.36; H(l) -7.27 -2.11 2.31; H(l) -1.30 -6.55 1.95"}}, "notes": ["In RPBE the reactant lies above the free molecule at this structure, so barriers and rates from that state mean little there."], "doubts": ["Some of these results are doubtful; see the notes after them."], "notes_on_the_results": {"doubts": ["Cu(hfac)(vtms)*, with the layer, moves an atom of the slab by about 0.92 Å, so it doesn't simply lie on the face as that was cut.", "On PET-MAD 8 of 56 starts of Cu(hfac)(vtms)* broke up, so it may split where it reaches the slab, as most of those starts put it in a ready hole in the layer. Its state is only the lowest that stayed whole.", "On PET-MAD 40 of 112 starts of Cu(hfac)(vtms)* on the clean face broke up, so it may split as it lands. Its state is only the lowest that stayed whole.", "The top, with the layer, moves an atom of the slab by about 0.77 Å, so it doesn't simply lie on the face as that was cut."]}, "run_times": ["a search for a fragment's layers with the learned potential PET-MAD (210 atoms): 7,570 s on 16 vCPUs (AMD EPYC).", "anneals by molecular dynamics, and relaxations with a learned potential, and not DFT (150 atoms): 163 s on one shared H100.", "relaxations with a learned potential, and not DFT (150 atoms): 1 s on one shared H100.", "rev-vdW-DF2 relaxation of a slab in our DFT code, 5 runs (150 atoms): 147 to 1,093 s each on 16 vCPUs (AMD EPYC, Intel Xeon).", "rev-vdW-DF2 single point on a slab in our DFT code, with a search for lower electronic states, 3 runs (150 atoms): 48 to 381 s each on 16 vCPUs (AMD EPYC, Intel Xeon).", "a search for a fragment's poses with the learned potential PET-MAD (143 atoms): 3,573 s on 16 vCPUs (AMD EPYC).", "a search for a step's saddles with the learned potential PET-MAD, 2 runs (143 to 183 atoms): 2,735 to 2,903 s each on 16 vCPUs (AMD EPYC, Intel Xeon).", "a search for a fragment's poses among spectators with the learned potential PET-MAD (183 atoms): 3,169 s on 16 vCPUs (AMD EPYC).", "rev-vdW-DF2 search for a saddle and its ends in our DFT code, with the learned potential PET-MAD choosing the steps, 3 runs (183 atoms): 497 to 2,238 s each on 16 vCPUs (AMD EPYC, Intel Xeon).", "r²SCAN+rVV10 single point on a slab in our DFT code, with a search for lower electronic states, 2 runs (150 to 183 atoms): 453 to 1,092 s each on 16 vCPUs (Intel Xeon).", "optB88-vdW single point on a slab in our DFT code, with a search for lower electronic states, 2 runs (150 to 183 atoms): 81 to 96 s each on 16 vCPUs (AMD EPYC).", "RPBE single point on a slab in our DFT code, with a search for lower electronic states, 2 runs (150 to 183 atoms): 63 to 106 s each on 16 vCPUs (AMD EPYC).", "a run of our DFT code that needed more memory (183 atoms): 848 s on 16 vCPUs (Intel Xeon).", "rev-vdW-DF2 single point on a slab in our DFT code, with a search for lower electronic states (183 atoms): 186 s on 32 vCPUs (AMD EPYC).", "rev-vdW-DF2 force constants of an adsorbate by finite differences in our DFT code, 6 runs (183 atoms): 926 to 3,439 s each on 16 vCPUs (AMD EPYC, Intel Xeon)."]}